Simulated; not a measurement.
{"formula": "Hf5Co2Pt", "space_group": "I4/mcm", "property": "electric field gradients and quadrupole couplings", "method": {"name": "r²SCAN", "program": "dft", "known_error": "These runs use's own PAW data, which differ from the ground state's."}, "notes": ["The gradients are for atoms at rest. Vzz is the tensor's principal value of largest size. A coupling is the size of eQVzz/h, for the isotope's tabulated quadrupole moment Q (Stone, IAEA, INDC(NDS)-0833, 2021). A site's number counts its element's sites in the structure's order.", "Spin–orbit coupling is left out, which can move the gradients at and beside Hf and Pt. In our tests it moved some heavy elements' by next to nothing, and Bi's in Bi₂Se₃ by over half.", "We haven't compared a gradient at Pt with measurement, so the known error doesn't cover it.", "The remaining notes are on the crystal's structure and ground state.", "r²SCAN puts the magnetic metals Cr, Fe and Co too low in energy beside many of their compounds, so one that has been made can seem unstable, most of all where that element is among its competing phases."], "caution": "Some of these results are doubtful; see the notes after them.", "values": {"sites": {"Hf1": {"Vzz_1e21_V_per_m2": 15.4, "asymmetry": 0.0, "isotope": "177Hf", "quadrupole_coupling_size_MHz": 1252, "highest_NQR_line_MHz": 268}, "Hf2": {"Vzz_1e21_V_per_m2": 9.51, "asymmetry": 0.08, "isotope": "177Hf", "quadrupole_coupling_size_MHz": 775, "highest_NQR_line_MHz": 166}, "Co": {"Vzz_1e21_V_per_m2": 5.58, "asymmetry": 0.48, "isotope": "59Co", "quadrupole_coupling_size_MHz": 56.6, "highest_NQR_line_MHz": 11.8}, "Pt": {"Vzz_1e21_V_per_m2": 2.92, "asymmetry": 0.0, "Vzz_axis": "along c"}}}, "structure": {"cell": {"a": 6.587, "c": 13.269}, "sites": [["Hf", "4c", 0, 0, 0], ["Hf", "16l", 0.1667, 0.6667, 0.1442], ["Co", "8h", 0.367, 0.867, 0], ["Pt", "4a", 0, 0, 0.25]], "relaxed_in": "r²SCAN", "starting_structure": "a calculated one from the Alexandria database"}, "ground_state": {"method": "r²SCAN", "program": "dft", "energy_above_hull_meV_per_atom": 91, "magnetic_order": "none"}, "notes_on_the_results": {"notes": ["By Löwdin's projections in the DFT code, Pt's d orbitals hold 8.79 electrons, and dxy + dx²−y² − (dxz + dyz)/2 − dz² is +0.01, with z along the axis of Vzz. These counts move charge from anions to cations, so they compare only between sites with like neighbours, and to about 0.03 electron. A positive imbalance makes Vzz more positive, but uneven p orbitals, which aren't counted, often outweigh it.", "The gradient at Pt is what is left of large parts that cancel.", "At Hf1, Hf2 and Co, a coarser mesh of k-points may change the gradient by up to a quarter, or by 0.04 × 10²¹ V/m² where it is small."]}, "run_times": {"this_property": ["r²SCAN single point with electric field gradients (16 atoms, 800 k-points): 2.5 min on 4 vCPUs (Intel Xeon).", "r²SCAN single point with electric field gradients on a coarser k-mesh as a check (16 atoms, 392 k-points): 3.8 min on 4 vCPUs (Intel Xeon).", "r²SCAN single point (16 atoms, 392 k-points): 39 s on 16 vCPUs (Intel Xeon).", "Together these used 35 vCPU-minutes."]}}